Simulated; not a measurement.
{"formula": "AgMg2AlS4", "space_group": "I-42m", "property": "large polarons", "method": {"name": "r²SCAN, by Fröhlich's model and Feynman's solution of it, from the band masses, the Born charges and the vibrations at Γ", "program": "dft", "known_error": "In our tests on six simple semiconductors and halides, the electrons' coupling lay within 20% of the value that follows from measurements in five (listed by Devreese, arXiv:cond-mat/0004497) and was half of it in CuCl (whose measured phonon we took from memory), and holes, edges of d or f bands and compounds of Pb, Bi or Po weren't tested."}, "notes": ["Masses are in electron masses, at the polar phonons' energy from each band edge, and α is the Fröhlich coupling. The model leaves out short-range forces, which can trap a carrier whatever its α.", "Here k is in the reciprocal vectors of the cell that is given.", "The remaining notes are on the crystal's structure and ground state.", "r²SCAN puts Cu's and Ag's filled d levels too high, so such a compound's gap is typically 0.6 to 1.1 eV too narrow, and can close."], "values": {"electron_frohlich_coupling": 0.685, "electron_polaron_binding_meV": 34, "electron_polaron_mass_m_e": 0.3, "hole_frohlich_coupling": 1.91, "hole_polaron_binding_meV": 97, "hole_polaron_mass_m_e": 3.3, "mean_longitudinal_polar_phonon_meV": 50}, "structure": {"cell": {"a": 5.718, "c": 10.75}, "sites": [["Ag", "2a", 0, 0, 0], ["Mg", "4d", 0, 0.5, 0.25], ["Al", "2b", 0, 0, 0.5], ["S", "8i", 0.2265, 0.2265, 0.3772]], "relaxed_in": "r²SCAN", "starting_structure": "a calculated one, made by putting other elements into a structure from the Materials Project or the Crystallography Open Database and relaxing it with the learned potential PET-OMat"}, "ground_state": {"method": "r²SCAN", "program": "dft", "energy_above_hull_meV_per_atom": 8, "magnetic_order": "none"}, "notes_on_the_results": {"notes": ["ε∞ is 4.44 and ε₀ is 6.87, and 1/ε∞ − 1/ε₀, as a mean over directions, is 0.0795. The longitudinal polar modes that screen most lie between 30 and 59 meV.", "Electrons, at Γ: the conductivity mass is 0.27, and α uses ⟨√m⟩² = 0.26. Summed over the polar modes, α is 0.69, and with a mean phonon of 50 meV the length √(ħ/2mω) is 17.0 Å. The polaron is bound by 34.3 meV, and its mass is 0.30.", "Holes, at a point near k = (0.61, 0, 0): the conductivity mass is 2.3, and α uses ⟨√m⟩² = 2.0. Summed over the polar modes, α is 1.91, and with a mean phonon of 50 meV the length √(ħ/2mω) is 6.1 Å. The polaron is bound by 97.2 meV, and its mass is 3.3.", "Each band within 0.12 eV of an edge is calculated out to 0.4 Å⁻¹ from it, and interpolated smoothly between the calculated directions. The conductivity mass is from the carriers' mean squared speed in those bands, by Boltzmann's weights. Their kT is set to two fifths of the phonons' energy, so that a parabolic band's current would be carried at that energy.", "For the coupling and the range of masses, a band is taken as a parabola in each direction, which understates α and the polaron's mass where it flattens further out. Where it doesn't reach the phonons' energy, the parabola is fitted where it comes nearest to that, and is rough. In the coupling, a split-off band counts by its Boltzmann factor at 300 K, or is left out if it's over 0.04 eV away and flat in some direction. A polaron's mass is the conductivity mass times the factor that Feynman's whole solution gives for the ellipsoid that best fits its band."]}, "run_times": {"this_property": ["r²SCAN DFPT Γ-point phonons, permittivity and Born charges with their ground state (8 atoms, 75 k-points, 144-point k-mesh for the field's response in a reduced basis): 1.7 min on 16 vCPUs (AMD EPYC).", "r²SCAN single point with band energies, 3 runs (8 atoms, 75 k-points): from 7 s (bands at 1 k-point) to 11 s (bands at 49 k-points) on 4 vCPUs, summing to 28 s.", "Together these used 29 vCPU-minutes."]}}